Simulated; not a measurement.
{"formula": "TaCrRh6", "space_group": "P4/mmm", "property": "altermagnetism and spin splitting", "method": {"name": "r²SCAN", "program": "dft", "known_error": "Its classing of a given order agreed with a second analysis for all 137 antiferromagnets in our tests, so it is as sure as the calculated order and structure."}, "notes": ["The values leave out spin–orbit coupling.", "The remaining notes are on the crystal's structure and ground state.", "r²SCAN puts the magnetic metals Cr, Fe and Co too low in energy beside many of their compounds, so one that has been made can seem unstable, most of all where that element is among its competing phases.", "r²SCAN can give a metal moments that are too large, or that the real one lacks, and can choose the wrong order."], "values": {"is_altermagnet": false, "largest_spin_moment_within_a_sphere_μB": 2.75}, "structure": {"cell": {"a": 5.422, "c": 3.819}, "sites": [["Ta", "1a", 0, 0, 0], ["Cr", "1c", 0.5, 0.5, 0], ["Rh", "2f", 0, 0.5, 0], ["Rh", "4k", 0.2525, 0.2525, 0.5]], "relaxed_in": "r²SCAN", "starting_structure": "a calculated one from the Alexandria database"}, "ground_state": {"method": "r²SCAN", "program": "dft", "energy_above_hull_meV_per_atom": 33, "magnetic_order": "antiferromagnetic"}, "notes_on_the_results": {"notes": ["In the calculated order, spins are parallel out to 3.82 Å, and opposed in all of the Cr–Cr pairs at 5.42 Å and in all at 6.63 Å. The real crystal's pattern can be another.", "It isn't an altermagnet, since a translation takes one spin's atoms to the other's, which makes the two spins' bands the same at every k-point. None of the orders that were searched is one."]}}